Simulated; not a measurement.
{"formula": "Ba5PuS6", "space_group": "C2/m", "property": "magnetic ground state among collinear orders", "method": {"name": "r²SCAN+rVV10", "program": "dft", "known_error": "On compounds of Ce, Yb and the actinides in our tests, it told rightly whether a magnet has a net moment or is an antiferromagnet in 29 of 41, and gave moments to 30 of 43 that have no magnetic order."}, "notes": ["The moments are spins alone, and a site's is that within a sphere whose radius is about 0.4 of its atom's shortest bond.", "The values with spin–orbit coupling rest on a further run, with no atom moved and the spins started along c. All the others leave it out. A small change in an actinide's spin doesn't show that the coupling matters little.", "A partly filled 5f shell has several states in r²SCAN, and a calculation can end in one that is up to 0.1 eV per atom above the lowest, with another gap and another ranking of the magnetic orders. In our tests, r²SCAN's volumes for metals with moments on plutonium ran from 6% too small to 10% too large.", "The moments on plutonium are the spins alone, without the orbital moment, which opposes the spin and is usually as large or larger. The real moments on plutonium, and their order, may be quite different, and in many such metals they vanish. With five 5f electrons plutonium's real moment is about 1 μB at most, and with six it is zero, so a larger spin here doesn't mean a larger real moment.", "The fillings of the 5f orbitals in these states weren't compared, so some of the difference between them may not be a coupling of the spins.", "DFT can miss strong correlation in the 5f bands of plutonium, so the real states at the Fermi level may be quite different.", "r²SCAN+rVV10 can give a metal moments that are too large, or that the real one lacks, and can choose the wrong order."], "caution": "Some of these results are doubtful; see the notes after them.", "values": {"magnetic_order": "antiferromagnetic", "kind_of_order_is_decided_in_this_method": true, "net_moment_μB_per_formula_unit": 0.0, "site_moments_μB": {"Pu": [5.1, -5.1]}, "with_spin_orbit": {"sizes_of_spin_moments_μB": {"Pu": 4.88}}, "without_it_on_the_same_k_points": {"sizes_of_spin_moments_μB": {"Pu": 5.09}}, "list_of_orders": [{"order": "the ground state's order (spins opposed in 2/3 of the Pu–Pu pairs at 7.67 Å)", "energy_meV_per_magnetic_atom": -38}, {"order": "parallel spins", "energy_meV_per_magnetic_atom": 0}, {"order": "spins opposed in 1/3 of the Pu–Pu pairs at 7.67 Å", "energy_meV_per_magnetic_atom": 0.7}, {"order": "spins opposed in all of the Pu–Pu pairs at 7.67 Å", "energy_meV_per_magnetic_atom": 0.9}]}, "structure": {"cell": {"a": 7.681, "b": 13.288, "c": 7.666, "beta": 109.44}, "sites": [["Ba", "2a", 0, 0, 0], ["Ba", "4g", 0, 0.3306, 0], ["Ba", "4h", 0, 0.1662, 0.5], ["Pu", "2d", 0, 0.5, 0.5], ["S", "4i", 0.2678, 0, 0.7388], ["S", "8j", 0.2354, 0.3439, 0.7372]], "relaxed_in": "r²SCAN+rVV10", "starting_structure": "a calculated one from the Alexandria database"}, "ground_state": {"method": "r²SCAN+rVV10", "program": "dft", "energy_above_hull_meV_per_atom": 55}, "notes_on_the_results": {"notes": ["By their coarse meshes of k-points, the list's energies can be several meV off.", "Spins are opposed in half of the Pu–Pu pairs at 7.67 Å and in none at 8.86 Å. The spins form alternating (010) layers, 6.6 Å apart. With its spins parallel, the net moment is 5.58 μB per formula unit, which counts the spin outside the spheres too.", "This is the lowest state found from six collinear starts. The list's distances and energies, per Pu, are from rougher runs with fewer k-points, on the structure relaxed from parallel spins. With the two compared states relaxed and with the full k-points, this state lies 34 meV per Pu below parallel spins. The list leaves out further states, from −9.1 up."]}}